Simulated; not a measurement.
{"molecule": "Zn(SiMe3)2", "what": "The cross section and rate for the ionisation of bis(trimethylsilyl)zinc by electrons, with its polarisability, in the gas", "formula": "C6H18Si2Zn", "ligands": {"SiMe3": "trimethylsilyl"}, "about": "Each species is calculated as one molecule in vacuum, in its lowest form found. Molecules are chosen to fill series, and some have never been made.", "series": ["The ions of M(SiMe3)2, in the gas", "The ions of Zn(SiMe3)X, in the gas", "The ions of ZnX2, in the gas", "The ions of ZnH₂₋ₙ(SiMe3)ₙ, in the gas", "The ions of ZnMe₂₋ₙ(SiMe3)ₙ, in the gas", "The ions of ZnEt₂₋ₙ(SiMe3)ₙ, in the gas"], "method": {"structure": "The lowest form found of the neutral, a singlet, from starts that the learned potential OrbMol-v2 proposed. It was relaxed in ωB97X-D3(BJ), in PySCF.", "cross_section": "The binary-encounter-Bethe (BEB) model of Kim and Rudd (Phys. Rev. A 50, 3954), a formula with no fitted constant, on the binding and kinetic energies of Hartree–Fock orbitals from PySCF 2.15.1. Those are in def2-TZVP. The level with the largest share (97%) of the orbital that ωB97X-D3(BJ)'s ion lacks is moved to ωB97M-V's vertical ionisation energy, as is any that lies above that, and the others keep Hartree–Fock's energies, which are often too deep. The rates depend strongly on those levels, so they're rougher than the peak. It's the total over all the ions that a collision gives, but leaves out excitation followed by autoionisation. Orbitals of like energies are listed together. Atoms beyond Ne have that basis uncontracted, and SBKJC core potentials, after Huo and Kim (Chem. Phys. Lett. 319, 576). Ionisation from those cores is left out.", "on_G₀W₀'s_levels": "The same sum, on ωB97X-D3(BJ)'s orbitals in that basis, with their binding energies from PySCF's G₀W₀ (density-fitted, by analytic continuation), and with no level moved. Each estimates a band of the photoelectron spectrum, without spin–orbit coupling, though beyond about 20 eV a real band often breaks up into satellites. Levels that DFT puts deeper than 40 eV only keep DFT's energies, and are marked so. A level's make-up is Löwdin's, in the free atoms' orbitals.", "dipole_and_polarisability": "ωB97M-V without its VV10 term, in PySCF, with all electrons in x2c-TZVPPall and diffuse functions. The polarisability is the electronic part alone, from the dipole in small static fields."}, "checks_against_measurements": ["On 13 measured peak cross sections of main-group molecules (etchants, CO2 and halides of Si, Ga, Ge and Sn), BEB on Hartree–Fock's levels is off by a mean of 1.54 Å² (20.6%), and it misses the limits that were set beforehand (20% in values, 50% in their differences, and 85% of those with the right sign). Its mean signed error is -9.8%, and its largest is 3.71 Å². Its differences between related molecules are 38% off, and 10 of the 11 that are clearly not zero have the right sign. On those 13, BEB on G₀W₀'s levels is off by 22.7%, and misses the limits too. On 7 more (alcohols, oxides of nitrogen and C2H2), which are too few to judge, the two are off by 12.5% and 20.6%, or 16.1% and 19.5% with a rough value for SiMe4.", "The rates, and the cross sections away from the peak, aren't checked.", "On 240 measured photoelectron bands up to 20 eV, of 50 small closed-shell molecules with no metal (matched in order), G₀W₀ is off by a mean of 0.24 eV (1.6%) and at most 1.0 eV, which passes the limit of 3% that was set beforehand. On 58 measured first bands of closed shells, many with heavy atoms, G₀W₀ is off by a mean of 0.15 eV (1.3%) and at most 0.5 eV, which passes the limit of 3% that was set beforehand. Radicals' aren't checked.", "On 16 measured polarisabilities (of hydrides, halides, three metallocenes and OsO4), ωB97M-V is off by a mean of 0.31 Å³ (3.6%), which passes the limit of 6% that was set beforehand, as do its trends. It had no case like this one, so this counts as unchecked."], "vertical_ionisation_energy_eV": {"ωB97M-V": 7.46, "PBE0-D3(BJ)": 7.23, "r²SCAN-D4": 7.15, "B2GP-PLYP-D3(BJ)": 7.35}, "Hartree–Fock_orbitals_[binding_eV,kinetic_eV,electrons]": [[7.9, 20.9, 2, "moved to the ionisation energy"], [10.5, 21.0, 2], [11.4, 28.3, 8], [14.3, 26.0, 12], [15.0, 23.7, 10], [15.3, 22.9, 2], [16.7, 18.9, 2], [16.7, 27.1, 2], [21.2, 298.0, 10], [24.8, 33.0, 8], [26.0, 28.5, 4], [105.9, 151.2, 6], [158.2, 79.3, 2], [304.6, 435.9, 12]], "BEB_cross_section_Å²": {"8 eV": 0.183, "10 eV": 0.88, "12 eV": 1.93, "15 eV": 4.53, "20 eV": 11.1, "30 eV": 20.0, "50 eV": 26.8, "70 eV": 27.8, "100 eV": 26.7, "200 eV": 20.8, "500 eV": 12.2, "1000 eV": 7.44}, "its_peak": {"eV": 68, "Å²": 27.8}, "BEB_rate_coefficient_for_Maxwellian_electrons_m³_per_s": {"kT = 2 eV": {"value": 1.2e-15, "with_the_methods'_highest_and_lowest_ionisation_energies": [1.2e-15, 1.4e-15]}, "kT = 3 eV": {"value": 7.5e-15, "with_the_methods'_highest_and_lowest_ionisation_energies": [7.5e-15, 8.2e-15]}, "kT = 5 eV": {"value": 4.2e-14, "with_the_methods'_highest_and_lowest_ionisation_energies": [4.2e-14, 4.4e-14]}, "kT = 10 eV": {"value": 2.1e-13, "with_the_methods'_highest_and_lowest_ionisation_energies": [2.1e-13, 2.1e-13]}}, "on_G₀W₀'s_levels": {"G₀W₀_levels_[binding_eV,kinetic_eV,electrons,make-up]": [[7.6, 22.0, 2, "60% Si 3p"], [10.2, 24.0, 2, "42% Zn 4s, 30% Si 3p"], [10.6, 29.3, 8, "68% C 2p"], [13.5, 26.8, 12, "59% C 2p, 39% H 1s"], [14.2, 24.5, 12, "58% C 2p, 33% H 1s"], [15.1, 95.1, 2, "40% C 2p, 25% Zn 3d"], [15.2, 19.1, 2, "54% C 2p, 31% Si 3s"], [16.3, 302.1, 8, "100% Zn 3d"], [16.5, 212.9, 2, "72% Zn 3d"], [21.8, 33.9, 8, "52% C 2s, 38% H 1s"], [22.6, 28.5, 4, "49% C 2s, 33% H 1s"], [90.2, 150.6, 6, "100% Zn 3p", "DFT's"], [137.5, 78.8, 2, "99% Zn 3s", "DFT's"], [278.7, 435.5, 12, "99% C 1s", "DFT's"]], "BEB_cross_section_Å²": {"8 eV": 0.117, "10 eV": 0.764, "12 eV": 2.26, "15 eV": 5.69, "20 eV": 13.1, "30 eV": 22.9, "50 eV": 29.8, "70 eV": 30.8, "100 eV": 29.4, "200 eV": 23.0, "500 eV": 13.5, "1000 eV": 8.25}, "its_peak": {"eV": 67, "Å²": 30.8}, "BEB_rate_coefficient_for_Maxwellian_electrons_m³_per_s": {"kT = 2 eV": 1.3e-15, "kT = 3 eV": 8.6e-15, "kT = 5 eV": 4.9e-14, "kT = 10 eV": 2.3e-13}, "agreement": "Its first level, at 7.62 eV, is 2% above ωB97M-V's vertical ionisation energy. Its peak is 11% above that on Hartree–Fock's levels, and its rate at kT = 3 eV is 14% above theirs."}, "in_ωB97M-V": {"dipole_moment_D": 0.0, "mean_polarisability_Å³": 25.2}, "atoms_in_ωB97X-D3(BJ)_Å": "Zn 0.000 0.000 0.000; C -0.873 -1.713 2.989; Si -1.367 -1.581 1.171; C -3.191 -1.094 1.118; C -1.225 -3.310 0.424; H -1.513 -2.444 3.511; H 0.173 -2.041 3.102; H -0.978 -0.746 3.508; H -3.360 -0.110 1.583; H -3.804 -1.833 1.662; H -3.566 -1.044 0.083; H -1.861 -4.023 0.975; H -1.544 -3.322 -0.631; H -0.189 -3.684 0.464; C 0.785 3.352 -0.881; Si 1.370 1.580 -1.171; C 3.171 1.484 -0.612; C 1.342 1.276 -3.034; H 0.820 3.620 0.187; H -0.250 3.498 -1.229; H 1.427 4.064 -1.428; H 3.273 1.699 0.464; H 3.785 2.218 -1.161; H 3.599 0.485 -0.795; H 1.717 0.271 -3.286; H 0.322 1.364 -3.443; H 1.977 2.012 -3.555", "run_times": ["ωB97X-D3(BJ) relaxations of a neutral species, with its vibrations, and its single points in four functionals and with spin–orbit coupling, and its ions at that structure, its Hartree–Fock orbitals and its dipole in small fields, in PySCF (27 atoms): 1,195 s on 16 vCPUs (AMD EPYC).", "ωB97X-D3(BJ) single points of a neutral and its cation, with the neutral's Hartree–Fock orbitals and G0W0 levels, in PySCF (27 atoms): 412 s on 16 vCPUs (AMD EPYC)."]}